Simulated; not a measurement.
{"formula": "Fe3IrPt4", "space_group": "Pmma", "property": "Mössbauer parameters", "of": {"nucleus": "193Ir"}, "method": {"name": "r²SCAN", "program": "dft", "known_error": "These runs use the DFT code's usual PAW data, as the ground state did."}, "notes": ["The hyperfine field rests on the calculated magnetic order, leaves out its orbital and dipolar parts, which can be as large, and isn't given as a value. It has hardly been tested at this nucleus, and may be several times off.", "Spin–orbit coupling is left out, which can move the gradients at and beside Ir and Pt. In our tests it moved some heavy elements' by next to nothing, and Bi's in Bi₂Se₃ by over half.", "The gradients are those of the magnetic state, whose order, uneven filling of the orbitals or slight distortion can give a site a gradient or an asymmetry that the structure's symmetry forbids.", "Where the asymmetry is near 1, the signs and Vzz's axis say little.", "The remaining notes are on the crystal's structure and ground state.", "r²SCAN puts the magnetic metals Cr, Fe and Co too low in energy beside many of their compounds, so one that has been made can seem unstable, most of all where that element is among its competing phases.", "r²SCAN can give a metal moments that are too large, or that the real one lacks, and can choose the wrong order."], "structure": {"cell": {"a": 8.869, "b": 5.41, "c": 4.718}, "sites": [["Fe", "2a", 0, 0, 0], ["Fe", "2e", 0.25, 0, 0.3293], ["Fe", "2f", 0.25, 0.5, 0.3224], ["Ir", "2b", 0, 0.5, 0], ["Pt", "4h", 0, 0.2487, 0.5], ["Pt", "4k", 0.25, 0.2517, 0.8373]], "relaxed_in": "r²SCAN", "starting_structure": "a calculated one from the Alexandria database"}, "values": {"sites": {"Ir": {"isomer_shift_mm_per_s": -0.17, "quadrupole_splitting_mm_per_s": 0.88, "Vzz_1e21_V_per_m2": 4.98, "asymmetry": 0.98, "contact_hyperfine_field_T": null}}}, "ground_state": {"method": "r²SCAN", "program": "dft", "energy_above_hull_meV_per_atom": 45, "magnetic_order": "ferromagnetic"}, "notes_on_the_results": {"notes": ["The parameters are for atoms at rest. Velocities are for the γ ray of 73 keV. The splitting has the sign of eQVzz, for the ground level's tabulated quadrupole moment Q of +751 mb (Stone, IAEA, INDC(NDS)-0833, 2021).", "At Ir the asymmetry is so near 1 that the quadrupole splitting and Vzz have no sign.", "At Ir the calculation gives a contact hyperfine field of −79.2 T, counted as positive along the crystal's net spin moment.", "By Löwdin's projections in the DFT code, Ir's d orbitals hold 8.03 electrons, and dxy + dx²−y² − (dxz + dyz)/2 − dz² is +0.05, with z along the axis of Vzz. These counts move charge from anions to cations, so they compare only between sites with like neighbours, and to about 0.03 electron. A positive imbalance makes Vzz more positive, but uneven p orbitals, which aren't counted, often outweigh it.", "The isomer shift is against Ir metal, from the density at the nucleus by a straight line that is fitted to the measured shifts of 7 sites. So few sites make the known error itself unsure, and five of them are complex ions, which we calculated in salts of our own choice."]}, "run_times": {"this_property": ["r²SCAN single point with electric field gradients (16 atoms, 840 k-points, spin-polarised): 2.1 min on 16 vCPUs (Intel Xeon).", "r²SCAN single point with electric field gradients on a coarser k-mesh as a check (16 atoms, 392 k-points, spin-polarised): 1.7 min on 16 vCPUs (Intel Xeon).", "r²SCAN single point (16 atoms, 392 k-points, spin-polarised): 1.7 min on 16 vCPUs (Intel Xeon).", "Together these used 88 vCPU-minutes."]}}